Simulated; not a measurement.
{"series": "O between two crystals of Ir2Si-terminated IrSi(101)", "what_changes": "its amount", "about": "These values are gathered from the members' own records, and the series may have further members that aren't given here. A pair of members is compared in the methods that have both. The methods disagree on it if two put it in opposite orders, each by more than any stated margin, and it's otherwise too close to tell if one is within that margin. Signs are counted likewise. A percentage is null where the mean size is within the margin. Agreement between methods doesn't show that they're right.", "quantities": [{"quantity": "the specific resistance at 300 K, in fΩ m²", "methods_and_checks": ["Landauer transmission at zero bias between perfect leads, by plane-wave DFT, with every method on one structure. The value is 1/G − (1/G₁ + 1/G₂)/2, where G₁ and G₂ are the ballistic conductances of the two leads alone. A join with foreign atoms is in the lowest form that was found with the conductors' faces free to rearrange, and not as a process would leave it. Leads of one conductor are aligned or twinned, so their clean join has no ordinary grain boundary and little or no resistance, whereas two conductors' has its own. Its values can differ twofold between nearly tied forms, or between repeats. This method missed its lab check. On sharp joins of 27 pairs of elemental metals, the main method differed from the resistances measured in cold, mostly sputtered multilayers by a factor of 1.8 on average, with 16 too high, and several off by over threefold. A magnet counted by a quarter of the sum of its two spins' resistances. Without the 4 pairs that mix most in those samples the mean factor was 1.6. Where two pairs' measurements differ by over 75%, it ordered them rightly 83% of the time. Through a layer of h-BN it was many orders of magnitude under the one measurement, whose transferred sheet may not have been in clean contact. We found no usable measurement for a conducting liner, a residue or a compound's join."], "members": [{"member": "about 3 O atoms per nm²", "note": "It has 2.4 per nm². From the bottom up, the repeat's layers of atoms around the O are 3 Si / 6 Ir + 3 Si / 6 Ir + 6 Si + 1 O (over 1.4 Å) / 5 Ir + 5 Si (over 0.8 Å) / 1 O / 6 Ir + 3 Si / 3 Si / 6 Ir + 6 Si (over 0.9 Å), with 0.7, 2.1, 1.9, 1.4, 0.6, 0.7 and 1.5 Å between their mean heights. The plane there that the fewest bonds between the leads' atoms cross has 80% as many as in the lower crystal, counting a bond as fading from 2.48 to 2.76 Å. In r²SCAN, PBEsol, LAK and PBEsol+SOC: a crystal's potential in the slab strays from its bulk's by over 0.15 eV somewhere, so the slab may be too short. Other forms, in r²SCAN: 6.68 (0.04 J/m² higher) and 5.68 (0.06 J/m² higher).", "r²SCAN": 6.9, "PBEsol": 5.92, "LAK": 7.75, "PBEsol+SOC": 6.19}, {"member": "about 7.5 O atoms per nm²", "note": "It has 7.3 per nm². From the bottom up, the repeat's layers of atoms around the O are 6 Ir + 6 Si (over 0.9 Å) / 12 Ir + 12 Si + 6 O (over 4.6 Å) / 6 Ir + 6 Si (over 0.8 Å), with 3.5 and 3.5 Å between their mean heights. The plane there that the fewest bonds between the leads' atoms cross has 64% as many as in the lower crystal, counting a bond as fading from 2.48 to 2.76 Å. In r²SCAN, PBEsol, LAK and PBEsol+SOC: a crystal's potential in the slab strays from its bulk's by over 0.15 eV somewhere, so the slab may be too short. Other forms, in r²SCAN: 12.1 (0.10 J/m² higher) and 14.4 (0.11 J/m² higher).", "r²SCAN": 12.0, "PBEsol": 11.5, "LAK": 12.7, "PBEsol+SOC": 10.8}], "agreement": {"margin": 0.02, "all methods": {"on_each_member's_sign": {"agree": 2, "disagree": 0}, "on_each_pair's_order": {"agree": 1, "disagree": 0}}, "PBEsol against r²SCAN": {"on_each_member's_sign": {"agree": 2, "disagree": 0}, "on_each_pair's_order": {"agree": 1, "disagree": 0}, "mean_difference": -0.74, "mean_absolute_difference_as_percent_of_the_mean_size": 7.8, "mean_absolute_difference_in_changes_between_members_as_percent_of_their_mean_size": 9.4}, "LAK against r²SCAN": {"on_each_member's_sign": {"agree": 2, "disagree": 0}, "on_each_pair's_order": {"agree": 1, "disagree": 0}, "mean_difference": 0.775, "mean_absolute_difference_as_percent_of_the_mean_size": 8.2, "mean_absolute_difference_in_changes_between_members_as_percent_of_their_mean_size": 2.9}, "PBEsol+SOC against r²SCAN": {"on_each_member's_sign": {"agree": 2, "disagree": 0}, "on_each_pair's_order": {"agree": 1, "disagree": 0}, "mean_difference": -0.955, "mean_absolute_difference_as_percent_of_the_mean_size": 10.1, "mean_absolute_difference_in_changes_between_members_as_percent_of_their_mean_size": 9.6}}}, {"quantity": "the least work of separation that was found, with the foreign atoms free to take either face, in J/m²", "methods_and_checks": ["Plane-wave DFT, at 0 K, with the other methods as single points. A join with foreign atoms is in the lowest form that was found with the conductors' faces free to rearrange, and not as a process would leave it. Leads of one conductor are aligned or twinned, so their clean join has no ordinary grain boundary and little or no resistance, whereas two conductors' has its own. Its values can differ twofold between nearly tied forms, or between repeats. The work of separation is the least that was found for a cut at the join, with the foreign atoms free to take any place on either face, so a fast crack may need more. The leads' atoms only relax after each such move, though that can rebuild a face. None comes from or goes to the bulk on parting, so the faces keep any vacancies of the join. Works of adhesion missed our lab check, on 12 similar pairs, nearly all with Cu. Clean cells at 0 K differed from the measurements, most of which were made hot, by 99% of their size on average (10 too high)."], "members": [{"member": "about 3 O atoms per nm²", "note": "It has 2.4 per nm². From the bottom up, the repeat's layers of atoms around the O are 3 Si / 6 Ir + 3 Si / 6 Ir + 6 Si + 1 O (over 1.4 Å) / 5 Ir + 5 Si (over 0.8 Å) / 1 O / 6 Ir + 3 Si / 3 Si / 6 Ir + 6 Si (over 0.9 Å), with 0.7, 2.1, 1.9, 1.4, 0.6, 0.7 and 1.5 Å between their mean heights. The plane there that the fewest bonds between the leads' atoms cross has 80% as many as in the lower crystal, counting a bond as fading from 2.48 to 2.76 Å. On parting, 6 Si of the leads moved by over 1 Å (up to 2.0), and the work includes whatever that rebuilding gains.", "r²SCAN": 3.33, "PBEsol": 3.48, "RPBE": 2.62}, {"member": "about 7.5 O atoms per nm²", "note": "It has 7.3 per nm². From the bottom up, the repeat's layers of atoms around the O are 6 Ir + 6 Si (over 0.9 Å) / 12 Ir + 12 Si + 6 O (over 4.6 Å) / 6 Ir + 6 Si (over 0.8 Å), with 3.5 and 3.5 Å between their mean heights. The plane there that the fewest bonds between the leads' atoms cross has 64% as many as in the lower crystal, counting a bond as fading from 2.48 to 2.76 Å.", "r²SCAN": 3.01, "PBEsol": 3.18, "RPBE": 2.26}], "agreement": {"margin": 0.05, "all methods": {"on_each_member's_sign": {"agree": 2, "disagree": 0}, "on_each_pair's_order": {"agree": 1, "disagree": 0}}, "PBEsol against r²SCAN": {"on_each_member's_sign": {"agree": 2, "disagree": 0}, "on_each_pair's_order": {"agree": 1, "disagree": 0}, "mean_difference": 0.16, "mean_absolute_difference_as_percent_of_the_mean_size": 5.0, "mean_absolute_difference_in_changes_between_members_as_percent_of_their_mean_size": 6.3}, "RPBE against r²SCAN": {"on_each_member's_sign": {"agree": 2, "disagree": 0}, "on_each_pair's_order": {"agree": 1, "disagree": 0}, "mean_difference": -0.73, "mean_absolute_difference_as_percent_of_the_mean_size": 23.0, "mean_absolute_difference_in_changes_between_members_as_percent_of_their_mean_size": 12.5}}}]}